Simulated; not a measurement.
{"film": "amorphous In–Sn–Zn oxide (In:Sn:Zn = 4:1:1)", "defect": "one added H", "series": "Added H atoms in amorphous In–Sn–Zn oxide (In:Sn:Zn = 4:1:1), from site to site", "method": "Plane-wave PAW DFT in our DFT code, at the one k-point (¼, ¼, ¼) and at the film's own fixed lattice. r²SCAN found the structures, with the middle of a smooth cutoff at 330 eV in the searches and then at 540 eV. HSE06, DD-PBE0 and HISS are single points at those structures, at 510 eV. DD-PBE0 has 1/ε∞ = 0.248 of exact exchange, by the film's calculated ε∞, and HISS is a double range-separated hybrid. An even number of electrons was relaxed without spin, and then tested for a lower magnetic state in r²SCAN, but in the hybrids only at saddles with a narrow gap. \"HSE06, relaxed\" is no single point, but has each structure converged again in HSE06. At each charge DFT relaxed starting structures about the site, and for a full shell that stayed there a learned potential proposed more. The lowest form at the site was taken, which needn't be the lowest in the cell. Where hops were searched, it then settled, step by step, into any lower minimum that it reaches with its electrons kept, either over less than 0.2 eV or, if that minimum is no hop away, by a way no higher than its lowest hop. Values are for the settled form unless they say otherwise. H was searched throughout one sphere, of radius 3.5 Å about an O, so its forms lie at different places. At +1 it's a hydroxyl. At −1 it was searched as H⁻ on metal, and separately as a hydroxyl beside two electrons that metals trap within 4.2 Å of the H, and a level takes the lower of those in each method unless it says otherwise. That second search mostly began by drawing two metals together as the O between them made way, or by making room for a lone pair on any Sn, Sb or Ge. It had no learned potential, hops or settling, so how fast its form arises is unknown, and charge 0 wasn't started from it. A hop moves an O or H by over 1.5 Å to another site, or changes what an H is bonded to. It keeps any trapped electrons at every minimum and saddle on its way, and in r²SCAN has a barrier back of at least 0.15 eV. Its barrier is r²SCAN's highest saddle over the start, with no zero-point energy or correction for images. Where it has several, those within 0.1 eV of that one were tested too, and some lower ones, as where its prefactor is large. Its rate adds the waiting time over any of them that lengthens the wait by a quarter or more in some method. An untested one may still be the slowest. A rate is along that one way, and counts no time in any minimum but the start. A hop's end may fall further. A single hop may be undone, so these aren't the activation energies of diffusion. Climbing-image nudged elastic bands (NEBs) ran towards the likeliest neighbouring minima. A saddle was sought at each hump, and any that converged was relaxed down both sides, until saddles, or NEBs with no hump, joined the two ends, or a few rounds had run. The lowest hops found are given, with each sort of end in turn. Rates are from harmonic transition-state theory with quantum modes and no thermal expansion, times Skodje and Truhlar's tunnelling factor for a parabolic barrier. A prefactor is one saddle's rate divided by exp(−barrier/kT), so it includes the zero-point energy, which the barrier leaves out. Every method's rate has r²SCAN's prefactor, in which any other mode within 15 cm⁻¹ of zero counts as 15. The modes are the whole cell's, at the lower cutoff. Structures and charges are r²SCAN's. A metal counts as bonded to O and to H within 2.65 and 2.45 Å for In, 2.6 and 2.35 Å for Sn and 2.5 and 2.25 Å for Zn. A bond to O is broken or made if it passes that by 0.15 Å on both sides. Coordinates are in Å from the O, the vacant site, the H or the middle of two H.", "film's_making": "The film is modelled by 6 cubic and periodic cells of 150 atoms, with no surface and no hydrogen of their own. They're fully oxidised (In at +3, Sn at +4, Zn at +2), so no cation dopes them, and they have no carriers. A learned potential cooled each from a melt, at 30 K/ps from 1,900 to 700 K, at no pressure. Its cations began mixed at random, and cells so small can't show whether they would separate. r²SCAN relaxed the cells to zero pressure, though a cube keeps a shear stress, mostly of 1 to 2 GPa, and aged them: it put a vacancy (neutral, and +2) or a proton at each O, or a hydride beside each metal atom, relaxed, undid that and relaxed again, and kept forms that were over 0.04 eV lower with no O–O or metal–metal bond. A wider search can still find lower ones. A sputtered or ALD film isn't made so, and its structure may differ.", "known_errors": "A random sample of defects was repeated, across some tens of amorphous oxides of In or Sn with various other cations. At the same structures, 55 r²SCAN barriers differed in VASP by 0.04 eV (root mean square; 5% of their mean). Against the RPA at the same structures, 227 barriers differed by 14% of their mean in r²SCAN, 8% in HSE06, 7% in DD-PBE0 and 18% in HISS (root mean squares). On average r²SCAN's were 7% lower, and HISS's 7% higher. The following tests are of the same methods in amorphous In–Ga–Zn oxides, and not in this film. At 34 sites r²SCAN's search was repeated with twice the effort and another seed. Of their 50 lowest barriers, 37 stayed within 0.05 eV. The rest moved by a median of 24%, and three several-fold, mostly as the defect began in another form. At the full cutoff and with opposite finite differences, 12 hops' r²SCAN prefactors moved by 0.08 of a decade (root mean square; 20%), but the harmonic approximation itself wasn't tested. Converged again in cells eight times as large, in r²SCAN at the lower cutoff, 61 barriers moved by 0.10 eV (root mean square; 12% of their mean), and most where the defect rearranges the film widely. Nine more had saddles whose filled level lay over r²SCAN's conduction edge or within 0.3 eV of it, and at least four of those ionised. Even with their electrons kept at the defect, the nine fell by 25% on average (17% in HSE06 at those structures), and two by over 75%. ", "lab_check": "Nothing that this method gives for defects in this film has been checked against measurements. Against six measured amorphous oxides with Sn or Mg, HSE06's gaps were on average 31% too narrow, and HISS's and DD-PBE0's 12 and 15% off (root mean squares). What follows is of the same method in oxides of In, Ga and Zn alone. We found no measurement of single hops in a film, or of H⁻'s, so only H⁺'s long-range diffusion was tested. For H⁺ in crystalline In₂O₃, HSE06's diffusivity at 450 °C was 6 times the measured one, within our bar of 30 times, but its activation energy was 44% (0.21 eV) too high, which misses our bar of 25%. In amorphous InGaZnO₄, HSE06's diffusivity (a geometric mean of eight cells) was off from four measured ones by a factor of 12 (from the logarithms' root mean square), within the bar of 30, being about 12 times too low at 100 °C and 19 times too high at 400. Its activation energy was 54% (0.44 eV) over the slope through those four, which misses the bar of 25%, and the other methods' were 46 to 68% over. The search was widened after the first comparison, in which HSE06 had a factor of 14 and 61%. The four are from one study, by way of a later paper's figure, of films rich in H whose ratio we took to be 1:1:1, and don't lie on one line: deuterium's slope up to 200 °C is 0.89 eV, and H's from 300 °C is 1.29. In crystalline ZnO, where we set no bar as measured slopes disagree, HSE06's diffusivity at 300 °C was about 85 times two measured ones, which traps may lower. Models of films' anneals and transistors' drift that were built on like calculations have missed their tests against measurements.", "cell": {"atoms": "In40 Sn10 Zn10 O90", "side_Å": 12.41, "film's_density_g/cm³": 6.72}, "site": "cell 3, site 74, an O that was chosen at random, apart from its cell's others", "charges": [{"charge": "+1", "start": {"hydrogen_is": "a hydroxyl", "hydrogen": [{"nearest_O_Å": 0.986, "next_O_Å": 1.77, "between_those_O_Å": 2.74, "nearest_O's_metals": "In at 2.15 Å (6 O), In at 2.29 Å (7 O), In at 2.32 Å (5 O)", "Bader_charge_e": 0.6}]}, "search": "20 relaxations at neighbouring places, 43 NEBs and 51 saddles", "hops": [{"hop": "the proton moves to another O", "saddles_on_the_way": 2, "H_moves_Å": [2.7], "film's_change": {"furthest_move": "O by 1.06 Å", "move_over_0.5_Å": "1 O and 3 In", "bonds_broken": "4 In–O", "bonds_made": "5 In–O and 1 Zn–O"}, "saddle": {"its_unstable_mode_moves_most": "H", "hydrogen": [{"nearest_O_Å": 1.168, "next_O_Å": 1.28, "between_those_O_Å": 2.44, "nearest_O's_metals": "In at 2.12 Å (6 O), In at 2.18 Å (7 O), In at 2.21 Å (6 O)", "Bader_charge_e": 0.61}], "atoms_within_3.5_Å_of_the_moving_H_xyz": "H 0.00 0.00 0.00; O 0.37 -1.06 -0.32; O -0.27 1.19 0.38; In -0.75 1.64 -1.58; In -1.55 0.43 1.85; In 2.36 -0.20 -0.76; O -2.20 -0.01 -1.29; O 0.44 -0.56 2.62; O -1.91 -1.55 1.22; O 1.27 0.89 -2.27; In 0.56 -2.30 1.47; O 2.69 1.24 0.64; In 0.39 -2.50 -1.88; O 2.74 -1.71 0.98; In 1.87 1.02 2.63; Sn -2.91 -1.68 -0.50", "imaginary_wavenumber_cm⁻¹": 737}, "end": {"hydrogen_is": "a hydroxyl", "hydrogen": [{"nearest_O_Å": 0.991, "next_O_Å": 1.74, "between_those_O_Å": 2.73, "nearest_O's_metals": "In at 2.15 Å (5 O), In at 2.21 Å (6 O)", "Bader_charge_e": 0.6}]}, "end_over_the_start_eV": {"r²SCAN": 0.35, "HSE06": 0.44, "DD-PBE0": 0.44, "HISS": 0.63, "HSE06, relaxed": 0.42}, "barrier_eV": {"r²SCAN": 0.7, "HSE06": 0.78, "DD-PBE0": 0.78, "HISS": 0.95, "HSE06, relaxed": 0.78}, "barrier's_range_across_methods": {"eV": 0.24, "percent_of_their_mean": 30}, "zero-point_change_eV": -0.14, "rates": {"100 °C": {"prefactor_THz": 830.0, "log10_of_the_rate_per_second": {"r²SCAN": 5.4, "HSE06": 4.4, "DD-PBE0": 4.3, "HISS": 2.1, "HSE06, relaxed": 4.3}, "range_in_decades": 3.3, "H's_rate_over_D's": 2.9}, "250 °C": {"prefactor_THz": 290.0, "log10_of_the_rate_per_second": {"r²SCAN": 7.7, "HSE06": 7.0, "DD-PBE0": 6.9, "HISS": 5.3, "HSE06, relaxed": 6.9}, "range_in_decades": 2.3, "H's_rate_over_D's": 2.3}, "400 °C": {"prefactor_THz": 170.0, "log10_of_the_rate_per_second": {"r²SCAN": 9.0, "HSE06": 8.4, "DD-PBE0": 8.4, "HISS": 7.1, "HSE06, relaxed": 8.4}, "range_in_decades": 1.8, "H's_rate_over_D's": 2.0}}}, {"hop": "the proton moves to another O", "saddles_on_the_way": 4, "H_moves_Å": [2.96], "film's_change": {"furthest_move": "In by 0.82 Å", "move_over_0.5_Å": "2 In, 1 O and 1 Zn", "bonds_broken": "2 In–O and 1 Zn–O", "bonds_made": "4 In–O"}, "saddle": {"its_unstable_mode_moves_most": "H", "hydrogen": [{"nearest_O_Å": 1.201, "next_O_Å": 1.22, "between_those_O_Å": 2.39, "nearest_O's_metals": "In at 2.15 Å (5 O), In at 2.19 Å (6 O), In at 2.31 Å (6 O)", "Bader_charge_e": 0.6}], "atoms_within_3.5_Å_of_the_moving_H_xyz": "H 0.00 0.00 0.00; O 0.45 0.84 -0.72; O -0.07 -0.89 0.83; In 2.09 -0.09 0.61; In -1.32 2.02 -0.20; In 0.01 -2.38 -0.62; O -2.65 0.33 0.15; O 2.09 -1.72 -0.65; In 0.08 0.48 -2.81; O -1.91 1.32 -2.19; O -1.04 2.34 1.90; O -0.22 -1.59 -2.77; O 2.20 1.45 1.90; In 0.09 -2.10 2.67", "imaginary_wavenumber_cm⁻¹": 817}, "end": {"hydrogen_is": "a hydroxyl", "hydrogen": [{"nearest_O_Å": 1.003, "next_O_Å": 1.64, "between_those_O_Å": 2.62, "nearest_O's_metals": "In at 2.22 Å (6 O), In at 2.28 Å (5 O), Zn at 2.48 Å (5 O)", "Bader_charge_e": 0.59}]}, "end_over_the_start_eV": {"r²SCAN": 0.55, "HSE06": 0.68, "DD-PBE0": 0.67, "HISS": 0.85, "HSE06, relaxed": 0.66}, "barrier_eV": {"r²SCAN": 0.74, "HSE06": 0.89, "DD-PBE0": 0.89, "HISS": 1.12, "HSE06, relaxed": 0.86}, "barrier's_range_across_methods": {"eV": 0.38, "percent_of_their_mean": 42}, "zero-point_change_eV": -0.16, "other_saddles_that_slow_it": [{"over_r²SCAN's_highest_eV": {"r²SCAN": -0.01, "HSE06": -0.01, "DD-PBE0": -0.02, "HISS": -0.05}, "imaginary_wavenumber_cm⁻¹": 155, "zero-point_change_eV": -0.07, "prefactor_THz": {"100 °C": 460.0, "250 °C": 390.0, "400 °C": 370.0}}, {"over_r²SCAN's_highest_eV": {"r²SCAN": -0.05, "HSE06": -0.08, "DD-PBE0": -0.09, "HISS": -0.12}, "imaginary_wavenumber_cm⁻¹": 50, "zero-point_change_eV": -0.06, "prefactor_THz": {"100 °C": 110.0, "250 °C": 88.0, "400 °C": 78.0}}], "rates": {"100 °C": {"prefactor_THz": 5000.0, "log10_of_the_rate_per_second": {"r²SCAN": 4.4, "HSE06": 2.6, "DD-PBE0": 2.7, "HISS": -0.1, "HSE06, relaxed": 3.0}, "range_in_decades": 4.5, "H's_rate_over_D's": 1.2}, "250 °C": {"prefactor_THz": 1600.0, "log10_of_the_rate_per_second": {"r²SCAN": 7.1, "HSE06": 5.8, "DD-PBE0": 5.8, "HISS": 3.8, "HSE06, relaxed": 6.1}, "range_in_decades": 3.2, "H's_rate_over_D's": 1.2}, "400 °C": {"prefactor_THz": 900.0, "log10_of_the_rate_per_second": {"r²SCAN": 8.5, "HSE06": 7.6, "DD-PBE0": 7.6, "HISS": 6.0, "HSE06, relaxed": 7.7}, "range_in_decades": 2.5, "H's_rate_over_D's": 1.2}}, "notes": ["Its rates, and H's over D's (in r²SCAN), count the other saddles given too, while the barrier and the prefactor beside them are those of r²SCAN's highest alone. A height over it is from single points at both saddles, as the search left them, with spin tested only at a narrow gap. Relaxed HSE06 takes HSE06's."]}, {"hop": "the proton moves to another O", "saddles_on_the_way": 2, "at_the_highest": "H turns on its O", "H_moves_Å": [3.11], "film's_change": {"furthest_move": "In by 0.72 Å", "move_over_0.5_Å": "1 In", "bonds_broken": "2 In–O", "bonds_made": "1 In–O and 1 Zn–O"}, "saddle": {"its_unstable_mode_moves_most": "H", "hydrogen": [{"nearest_O_Å": 0.959, "next_O_Å": 2.33, "between_those_O_Å": 2.9, "nearest_O's_metals": "In at 2.12 Å (6 O), In at 2.21 Å (7 O)", "Bader_charge_e": 0.51}], "atoms_within_3.5_Å_of_the_moving_H_xyz": "H 0.00 0.00 0.00; O -0.81 -0.49 -0.13; In 1.60 0.88 -1.43; O 1.65 -0.98 1.32; In -0.55 -1.78 1.65; O 1.58 -1.17 -1.63; O 1.80 1.80 0.34; In -0.56 -1.81 -1.77; In 1.25 0.97 2.16; O -0.08 1.40 -2.38; O -0.55 0.07 2.76; O -1.31 2.40 0.74; In -1.79 2.27 -1.38; O -0.13 -3.27 0.22; In -2.42 1.07 1.98; Zn 2.80 -1.85 -0.05; O -2.93 -0.89 1.39; O -3.24 0.73 -1.05", "imaginary_wavenumber_cm⁻¹": 369}, "end": {"hydrogen_is": "a hydroxyl", "hydrogen": [{"nearest_O_Å": 0.975, "next_O_Å": 1.86, "between_those_O_Å": 2.8, "nearest_O's_metals": "Zn at 1.97 Å (4 O), Zn at 1.97 Å (5 O), In at 2.64 Å (6 O)", "Bader_charge_e": 0.55}]}, "end_over_the_start_eV": {"r²SCAN": 0.69, "HSE06": 0.77, "DD-PBE0": 0.77, "HISS": 0.94, "HSE06, relaxed": 0.77}, "barrier_eV": {"r²SCAN": 0.93, "HSE06": 0.88, "DD-PBE0": 0.89, "HISS": 0.86, "HSE06, relaxed": 0.89}, "barrier's_range_across_methods": {"eV": 0.07, "percent_of_their_mean": 8}, "zero-point_change_eV": -0.01, "other_saddles_that_slow_it": [{"over_r²SCAN's_highest_eV": {"r²SCAN": 0.0, "HSE06": 0.04, "DD-PBE0": 0.05, "HISS": 0.14}, "imaginary_wavenumber_cm⁻¹": 845, "zero-point_change_eV": -0.12, "prefactor_THz": {"100 °C": 390.0, "250 °C": 130.0, "400 °C": 76.0}}], "rates": {"100 °C": {"prefactor_THz": 25.0, "log10_of_the_rate_per_second": {"r²SCAN": 0.8, "HSE06": 1.4, "DD-PBE0": 1.3, "HISS": 1.1, "HSE06, relaxed": 1.3}, "range_in_decades": 0.5, "H's_rate_over_D's": 1.5}, "250 °C": {"prefactor_THz": 27.0, "log10_of_the_rate_per_second": {"r²SCAN": 4.4, "HSE06": 4.7, "DD-PBE0": 4.7, "HISS": 4.5, "HSE06, relaxed": 4.7}, "range_in_decades": 0.3, "H's_rate_over_D's": 1.5}, "400 °C": {"prefactor_THz": 29.0, "log10_of_the_rate_per_second": {"r²SCAN": 6.4, "HSE06": 6.6, "DD-PBE0": 6.5, "HISS": 6.3, "HSE06, relaxed": 6.6}, "range_in_decades": 0.2, "H's_rate_over_D's": 1.5}}, "notes": ["Its rates, and H's over D's (in r²SCAN), count the other saddle given too, while the barrier and the prefactor beside them are those of r²SCAN's highest alone. A height over it is from single points at both saddles, as the search left them, with spin tested only at a narrow gap. Relaxed HSE06 takes HSE06's."]}]}, {"charge": "−1", "start": {"hydrogen_is": "H on metal", "hydrogen": [{"nearest_O_Å": 2.319, "its_metals": "In at 1.72 Å (4 O)", "Bader_charge_e": -0.33}]}, "search": "62 relaxations at neighbouring places, 13 NEBs and 23 saddles", "ionising": "It can give electrons to the conduction band, as it becomes a hydroxyl. In r²SCAN the lowest such way found has its top 0.14 eV over the start. That is only an upper bound, and has no rate, since the band lies well over its true edge at this k-point.", "hops": "None with a converged saddle and its electrons trapped all the way was found within about 2.5 eV, which doesn't show that there is none."}], "note_on_the_runs": "A run of rough relaxations has up to four, with the time of all and the steps of the longest.", "run_times": ["rough r²SCAN relaxations of a search, in our DFT code, 23 runs (151 atoms): 257 to 2,115 s each on 4 vCPUs (AMD EPYC, Intel Xeon).", "rough r²SCAN bands, with their saddles and descents, in our DFT code, 56 runs (151 atoms): 184 to 4,440 s each on 4 vCPUs (AMD EPYC, Intel Xeon).", "r²SCAN saddle search and single point, in our DFT code, 4 runs (151 atoms): 339 to 849 s each on 8 vCPUs (Intel Xeon).", "single points in HSE06, DD-PBE0, HISS, with the search for lower states, in our DFT code, 6 runs (151 atoms): 39 to 60 s each on one H100.", "HSE06 saddle search and single point, in our DFT code, 3 runs (151 atoms): 28 to 43 s each on one H100.", "r²SCAN relaxation and single point, in our DFT code, 3 runs (151 atoms): 473 to 714 s each on 8 vCPUs (Intel Xeon).", "HSE06 relaxation and single point, in our DFT code, 3 runs (151 atoms): 21 to 42 s each on one H100.", "the whole cell's rough r²SCAN force constants, by finite differences, in our DFT code, 7 runs (151 atoms): 144 to 167 s each on one H100.", "single points in r²SCAN, HSE06, DD-PBE0, HISS, with the search for lower states, in our DFT code, 5 runs (151 atoms): 43 to 47 s each on one H100."]}